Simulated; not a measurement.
{"formula": "Li6CdIn", "space_group": "Amm2", "property": "orbital make-up of the electronic states", "method": {"name": "r²SCAN, with Löwdin's projections of the states", "program": "our DFT code", "known_error": "In our tests on 61 crystals, our DFT code and VASP agreed within 0.05 eV on a centre and 1 point on a share nine times in ten, but another choice of orbitals often changes a share by 10 to 60% of itself, and typically moves a centre by 0.1 eV, or by 0.3 for an early metal's d and 0.7 for a metal's p."}, "notes": ["Our DFT code projects the states on free atoms' orbitals, made orthogonal by Löwdin's method, and our own script averages over energy, so counts and shares are approximate.", "A shell's centre is the mean energy of the middle 80% of its filled states, over all its element's atoms, and its marks are the means around their 10% and 90% points. Its count includes its share of the bonds, so a formally empty shell has one too.", "In our tests against measurement (in arXiv:1505.05245 and arXiv:2007.11150), r²SCAN put the d states of Zn and Cd 1.6 to 3.2 eV too high.", "Energies are from the Fermi level, and states are counted down to −17 eV. A shell may have gaps between its marks, so its centre is a mean and needn't be a level. Weight in a distant band can pull a mark far out, and the centre too.", "Densities of states are of both spins, and are converged to about 5%, except beside narrow peaks and in dips. Those at the Fermi level are averaged over about 0.1 eV, so beside a steep edge they take in its tail.", "These states are calculated without spin–orbit coupling, which would split In 5p."], "caution": "Some of these results are doubtful; see the notes after them.", "values": {"filled_shells": {"Cd 4d": {"electrons_per_atom": 10.0, "centre_eV": -8.85, "lower_mark_eV": -8.9, "upper_mark_eV": -8.8}, "In 5s": {"electrons_per_atom": 1.5, "centre_eV": -5.24, "lower_mark_eV": -6.4, "upper_mark_eV": -2.1}, "In 5p": {"electrons_per_atom": 3.4, "centre_eV": -1.38, "lower_mark_eV": -3.4, "upper_mark_eV": -0.3}}, "states_at_the_fermi_level_per_eV_per_atom": 0.3, "mean_states_per_eV_per_atom_in_ranges_from_the_fermi_level": {"−1.5 to 0 eV": 0.37, "−0.3 to 0 eV": 0.39, "0 to 0.3 eV": 0.28, "0 to 1.5 eV": 0.27}, "shares_at_the_fermi_level_percent": {"In 5p": 38, "In 5s": 2, "the rest": 59}, "states_at_the_fermi_level_per_eV_per_atom_of_its_element": {"Cd 4d": 0.006, "In 5s": 0.052, "In 5p": 0.91}}, "structure": {"cell": {"a": 4.724, "b": 6.534, "c": 9.474}, "sites": [["Li", "2a", 0, 0, 0], ["Li", "2b", 0.5, 0, 0.3071], ["Li", "4d", 0, 0.2386, 0.2776], ["Li", "4e", 0.5, 0.2428, 0.0381], ["Cd", "2a", 0, 0, 0.5406], ["In", "2b", 0.5, 0, 0.7801]], "relaxed_in": "r²SCAN", "starting_structure": "a calculated one from the Alexandria database"}, "ground_state": {"method": "r²SCAN", "program": "our DFT code", "energy_above_hull_meV_per_atom": 13, "magnetic_order": "none"}, "notes_on_the_results": {"notes": ["Within 1.5 eV of the Fermi level the density of states, per eV and atom and averaged over about 0.1 eV, is highest (0.46) at −0.25 eV. Within 1.5 eV of the Fermi level it is lowest (0.25) at the upper end of that range.", "The rest of the states lies in shells that aren't named, such as most elements' outer s, or in no orbital, as between the atoms. At the Fermi level it is so large that the named shells are a poor description. Most metals' empty p shells aren't projected on, so their neighbours' counts and shares take in part of that weight."]}, "run_times": {"this_property": ["Our DFT code, r²SCAN single point with density of states (8 atoms, 392 k-points, 2,016-point k-mesh for the density of states): 31 s on 16 vCPUs (Intel Xeon)."]}}